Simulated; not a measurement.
{"formula": "Dy2O3", "space_group": "P-3m1", "property": "point defect", "of": {"defect": "S on O's site", "site": ["O", "1a", 0, 0, 0]}, "method": {"name": "DD-RSH-CAM supercell at one k-point, with the atoms held where r²SCAN left them after a search in PBEsol, and corrected for its size", "program": "VASP 6.6.1, with our DFT code for the band gap and the permittivities, and pydefect 0.10.1 for the correction", "known_error": "This sort of defect wasn't checked systematically, but donors' levels deeper than 0.1 eV were 0.4 eV from measured ones on average, and anion vacancies' 0.2 eV."}, "notes": ["No charge more positive than +4 was calculated, though it may reach one, so a level may be missing. An electron that might trap itself beside it wasn't sought. Only the nearest neighbours are listed, so longer bonds may be left out.", "In our tests on nine oxides of Zn, Cd or main-group metals, DD-RSH-CAM's gap was always wider than the measured one, by 0.7 eV on average. So this gap may be too wide, and levels may lie nearer one edge or both than is given.", "The remaining notes are on the crystal's structure and ground state.", "Dy is calculated as trivalent, with its 4f electrons held in the core, so their moment and levels are left out. Its PAW file is pslibrary's, regenerated with an added f projector that was set by agreement with VASP.", "The gap in r²SCAN is usually too narrow, but the 4f levels that are left out, above all Pr's and Tb's, can really lie inside a wide gap, and make the real one narrower still."], "caution": "Some of these results are doubtful; see the notes after them.", "values": {"host_band_gap_eV": 6.96, "stable_charges": null, "transition_levels": [{"charges": "+4/+3", "above_valence_band_eV": null, "below_conduction_band_eV": null}, {"charges": "+3/+2", "above_valence_band_eV": null, "below_conduction_band_eV": null}, {"charges": "+2/0", "above_valence_band_eV": null, "below_conduction_band_eV": null}, {"charges": "0/-2", "above_valence_band_eV": null, "below_conduction_band_eV": null}]}, "structure": {"cell": {"a": 3.656, "c": 5.808}, "sites": [["Dy", "2d", "1/3", "2/3", 0.2491], ["O", "1a", 0, 0, 0], ["O", "2d", "1/3", "2/3", 0.6459]], "relaxed_in": "r²SCAN", "starting_structure": "a calculated one from the Open Quantum Materials Database"}, "ground_state": {"method": "r²SCAN", "program": "our DFT code", "energy_above_hull_meV_per_atom": 44, "magnetic_order_without_4f_moments": "none"}, "notes_on_the_results": {"notes": ["Charges from +4 to −2 were calculated, in a supercell of 70 atoms whose images lie 9.7 Å apart. There, at one mean-value k-point, away from Γ, VASP relaxed 22 defect structures with PBEsol, and then, with r²SCAN, the best at each charge that the defect held. A relaxation stops, often at its first step in the second functional, once it is predicted to gain under 4 meV more in the first or 8 meV in the second, and that gain is counted. One that runs out of steps may have up to 50 meV left. The size correction (after Kumagai and Oba) uses a static permittivity of 18.4 to 18.8 by axis. Of two sites it is on the one that is lowest at a charge of 0, by 1.99 eV in PBEsol. Its other charges were started only there, and on another site its levels may differ.", "VASP then ran DD-RSH-CAM on eight of the defect's structures and on the perfect cell, with the atoms held. Those are the states that were stable in r²SCAN or might become so, and the hybrid hasn't tested any other charge. The valence-band top is the perfect cell's highest level, moved by r²SCAN's step from its k-point to the true top, and the gap of 7.0 eV is DD-RSH-CAM's by our DFT code. The 4f electrons of Dy are held in the core, so any band edge, level or trapping that they would bring is left out. DD-RSH-CAM's share of exact exchange falls from 100% at short range to 24% at long range, which is the inverse of the crystal's electronic permittivity, and is half way between at 0.3 Å.", "The study in r²SCAN has these doubts. The energy at a charge of +3 turns on whether one of its orbitals shifts with a band edge from r²SCAN to HSE06, so neither that nor its levels are settled. At a charge of +2, but for the move of the valence-band top to HSE06's, holes are bound hardly more deeply than in the perfect crystal, if at all, and may lie on the host. So that charge isn't counted. At a charge of −2, but for the move of the conduction-band bottom to HSE06's, electrons are bound hardly more deeply than in the perfect crystal, if at all, and may lie on the host. So that charge isn't counted. The charge −1 misses being stable by 0.40 eV. But its electron is taken to move with the conduction-band bottom from r²SCAN to HSE06, which adds 0.32 eV, while those at −2 aren't, in much the same structure. So it may be stable, and its energy and levels aren't settled. Whether a charge more positive than 0 is stable isn't known, since that turns on an energy that this method can't give. Whether a charge more negative than 0 is stable isn't known, since that turns on an energy that this method can't give. The hybrid ran only on its structures, so a level beside a charge of +2 and −2 isn't settled here either.", "As the Fermi level rises through the gap, the defect's charge seems to go from +4 to +3, then +2, then 0, then −2. (+4/+3) isn't settled, and came out 0.04 eV above the valence-band top and 6.92 eV below the conduction-band bottom. (+3/+2) isn't settled, and came out 0.79 eV above the valence-band top and 6.16 eV below the conduction-band bottom. (+2/0) isn't settled, and came out 1.83 eV above the valence-band top and 5.13 eV below the conduction-band bottom. It takes more than one electron at once (negative U), and there the charge +1 lies 0.79 eV higher. (0/−2) isn't settled, and came out 6.27 eV above the valence-band top and 0.68 eV below the conduction-band bottom. It takes more than one electron at once (negative U), and there the charge −1 lies 0.21 eV higher.", "Counting from the valence-band top, the study from r²SCAN's energies, in HSE06's gap of 5.7 eV, has (+3/+2) at 0.49 eV; (+2/0) at 0.90 eV; (0/−2) at 5.51 eV. That puts (+3/+2) 5.26 eV, (+2/0) 4.85 eV and (0/−2) 0.24 eV below HSE06's conduction-band bottom. Not all of that study's levels are settled.", "At a charge of 0, it has 6 Dy at 2.68 Å and 6 O at 3.01 Å, where O had 6 Dy at 2.56 Å and 6 O at 2.95 Å. At a charge of −2, it has 6 Dy at 2.68 to 2.71 Å and 6 O at 2.93 to 3.06 Å, where O had 6 Dy at 2.56 Å and 6 O at 2.95 Å. At a charge of +2, it has 6 O at 1.73 to 3.01 Å and 4 Dy at 2.70 Å, where O had 6 Dy at 2.56 Å and 6 O at 2.95 Å (of which 2 Dy are now 2.79 Å away), and one O atom has moved 1.4 Å towards the defect's site. At a charge of +3, with one unpaired electron and 37% of the atoms' spin on one S, it has 6 O at 1.78 to 2.97 Å and 5 Dy at 2.72 to 2.76 Å, where O had 6 Dy at 2.56 Å and 6 O at 2.95 Å (of which 1 Dy is now 2.76 Å away), and 2 O atoms have moved 1.1 to 1.3 Å towards the defect's site. At a charge of +4, it has 6 O at 1.77 to 2.97 Å and 3 Dy at 2.75 Å, where O had 6 Dy at 2.56 Å and 6 O at 2.95 Å (of which 3 Dy are now 2.78 Å away), and 2 O atoms have moved 1.2 to 1.3 Å towards the defect's site.", "At a charge of +4, DD-RSH-CAM leaves a force of 1.7 eV/Å, net of any in the perfect cell, on an atom, so that state might gain up to some tenths of an eV by relaxing.", "That near the valence-band top, and at so high a charge, (+4/+3) may not lie in the gap at all, given the error of the correction for the cell's size.", "The remaining notes are on the crystal's structure and ground state.", "The crystal lies 44 meV per atom above another structure of this formula, one from the Materials Project in space group Ia-3."]}, "run_times": {"this_property": ["Our DFT code, r²SCAN DFPT permittivity and Born charges with their ground state (5 atoms, 196 k-points, 256-point k-mesh for the field's response in a reduced basis, 864-point k-mesh for the sum of the electric susceptibility): 68 s on 4 vCPUs (AMD EPYC).", "Our DFT code, RPA@r²SCAN dielectric matrix at one q-point with its ground state (5 atoms, 9 k-points, 603 empty bands, 150 eV screening cutoff): 6 s on 4 vCPUs (AMD EPYC).", "Our DFT code, DD-RSH-CAM single point (5 atoms, 100 k-points): 11 s on 16 vCPUs (AMD EPYC).", "Our DFT code, DD-RSH-CAM's screened stand-in single point with band energies (5 atoms, 100 k-points, bands at 3 k-points): 26 s on 16 vCPUs (AMD EPYC).", "Our DFT code, r²SCAN single point (5 atoms, 196 k-points): 5 s on 4 vCPUs (AMD EPYC).", "Our DFT code, HSE06 single point with band energies (5 atoms, 100 k-points, bands at 3 k-points): 19 s on 16 vCPUs (AMD EPYC).", "Our DFT code, r²SCAN single point with band energies (5 atoms, 320 k-points, bands at 4 k-points): 5 s on 4 vCPUs (AMD EPYC).", "Our DFT code, r²SCAN DFPT Γ-point phonons, permittivity and Born charges with their ground state (5 atoms, 196 k-points, 256-point k-mesh for the field's response in a reduced basis, 864-point k-mesh for the sum of the electric susceptibility): 90 s on 4 vCPUs (AMD EPYC).", "pydefect, finite-size charge corrections, 39 runs: 2 to 6 s each on 4 vCPUs, summing to 1.9 min.", "Its runs, timed or not, include those on the perfect crystal, and the semilocal search for the defect's structures."]}}